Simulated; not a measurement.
{"material": "amorphous Ti₀.₇Ga₀.₃O₁.₈₅ on Si", "family": "amorphous insulators on silicon, germanium and other cubic channels", "design": {"channel": "Si", "host": "Ti", "guest": "Ga", "share": 0.3, "nitrogen": 0}, "what": "one cell of amorphous Ti₀.₇Ga₀.₃O₁.₈₅", "formula": "Ga12Ti28O74", "method": "Quenched from the melt with the learned potential PET-MAD, which also gave the vibrations, and relaxed with its cell in r²SCAN (our DFT code). The gap with vibrations is from one snapshot, so its difference from the gap at rest is noisy. A gap is at Γ. It passes over one filled level for every 20 anions, and up to as many empty ones that are spread over fewer than ten atoms. The number of empty levels that are passed over is 0 in r²SCAN, 0 in HSE06, and in dielectric-dependent PBE0 0 at rest and 2 in the snapshot. So those four gaps may not all end on the same level. With no empty level passed over in each, and the same filled ones, the gaps would be 3.42, 4.65, 5.23 and 4.62 eV. Our DFT code is version 0.2.0, and VASP is version 6.6.1, in our patched build r10. PET-MAD gives forces in two ways, as the gradient of its energy and by a quicker direct prediction, which needn't agree with it. This cell was quenched with the gradient, and the glasses in the method's own check against measurements with the direct forces. The optical permittivity is from r²SCAN in VASP.", "check_against_measurements": {"summary": "This method failed its check, against internal photoemission from one group on 12 channels and photoemission from seven groups on silicon. Between channels, a change in the insulator's conduction edge over the channel's valence edge was 0.68 eV off (root mean square), where 0.5 was allowed and predicting no change gives 0.70. A change of insulator was 0.69 eV off for electrons, against 0.64, and 0.87 for holes, against 0.92. Without silica, both were about twice as far off as predicting no change. Against internal photoemission, the conduction edges of insulators other than silica lay 0.5 eV too low on silicon, on average, and 0.5 eV too high on germanium. Barriers for holes were 0.7 eV too high on average, and Al₂O₃'s and HfO₂'s on silicon 0.9 to 2.3 eV too high. Nine of the alloy channels weren't compared, SiGe among them. The channel's gap, which the barrier for electrons subtracts, is unchecked, as are the density, the permittivity and the bonds.", "properties": {}}, "caveats": ["By our own rule, a cell is partly crystallised if its cations' strongest Bragg peak is over half a perfect crystal's. Glassy ones have 0.15 to 0.4 of it, and some lie between.", "The hybrid's gaps of these glasses can miss those of real films by about 2 eV either way. Silica's is 9.9 eV against a measured 8.9 (Afanas'ev and Stesmans, 2000)."], "quench_ps": 14.7, "partly_crystallised": false, "density_g_cm3": 3.716, "optical_permittivity_zz": 4.331, "gap_ev": {"r2scan": 3.422, "hse06": 4.65, "dielectric_dependent_pbe0": 5.232, "dielectric_dependent_pbe0_with_vibrations": 4.83}, "cations": {"Ga": {"anions_around": 4.583, "median_bond_angstrom": 1.875}, "Ti": {"anions_around": 5.071, "median_bond_angstrom": 1.909}}, "largest_force_left_ev_angstrom": 0.03, "structure_from_learned_potential": {"lattice_angstrom": [[11.484, 0.0, 0.0], [0.0, 11.484, 0.0], [0.0, 0.0, 11.484]], "sites_fractional": [["Ti", 0.1075, 0.4649, 0.7438], ["Ga", 0.7269, 0.9072, 0.8207], ["Ga", 0.0888, 0.106, 0.0884], ["Ga", 0.8529, 0.3397, 0.289], ["Ti", 0.7677, 0.4157, 0.0102], ["O", 0.1519, 0.0008, 0.4734], ["O", 0.9234, 0.7927, 0.4839], ["O", 0.9103, 0.2076, 0.9326], ["Ti", 0.1454, 0.6518, 0.1726], ["O", 0.154, 0.7517, 0.5368], ["O", 0.196, 0.9862, 0.1266], ["O", 0.5185, 0.4076, 0.4441], ["Ti", 0.4612, 0.9164, 0.3092], ["O", 0.1453, 0.4094, 0.8929], ["O", 0.9172, 0.0373, 0.4968], ["O", 0.5099, 0.1552, 0.729], ["O", 0.5666, 0.7493, 0.0488], ["O", 0.571, 0.2205, 0.2812], ["O", 0.9219, 0.439, 0.9285], ["Ga", 0.1365, 0.7422, 0.6977], ["O", 0.7197, 0.42, 0.3347], ["Ti", 0.9653, 0.4008, 0.5237], ["Ga", 0.5661, 0.3888, 0.2913], ["Ti", 0.3074, 0.0034, 0.5062], ["O", 0.782, 0.8756, 0.1125], ["O", 0.4891, 0.3638, 0.8792], ["Ti", 0.3387, 0.7155, 0.5346], ["O", 0.1267, 0.256, 0.0569], ["O", 0.0712, 0.6129, 0.7544], ["Ga", 0.6281, 0.8952, 0.0847], ["O", 0.4077, 0.4212, 0.6502], ["Ti", 0.6845, 0.1555, 0.6825], ["Ti", 0.8397, 0.9127, 0.5714], ["O", 0.8619, 0.9683, 0.8883], ["O", 0.934, 0.8859, 0.6885], ["O", 0.9705, 0.3898, 0.7017], ["O", 0.3425, 0.362, 0.0594], ["Ti", 0.6191, 0.6551, 0.9247], ["O", 0.7128, 0.7472, 0.828], ["Ti", 0.0666, 0.7768, 0.4003], ["O", 0.7337, 0.367, 0.8619], ["Ti", 0.5388, 0.0919, 0.8894], ["O", 0.104, 0.7646, 0.0678], ["Ti", 0.6109, 0.6978, 0.6619], ["Ti", 0.0269, 0.3959, 0.0363], ["O", 0.262, 0.3414, 0.3931], ["O", 0.0854, 0.1323, 0.2903], ["O", 0.4799, 0.1616, 0.0142], ["O", 0.8348, 0.2031, 0.694], ["Ti", 0.3195, 0.4317, 0.5092], ["Ti", 0.8701, 0.3045, 0.8092], ["O", 0.9304, 0.5562, 0.5037], ["O", 0.9394, 0.0725, 0.1337], ["O", 0.5841, 0.5718, 0.7738], ["O", 0.1185, 0.8494, 0.8196], ["O", 0.6384, 0.3374, 0.6493], ["Ti", 0.8148, 0.6645, 0.4739], ["O", 0.09, 0.5163, 0.1098], ["O", 0.5163, 0.8059, 0.755], ["O", 0.1816, 0.4454, 0.605], ["O", 0.6148, 0.9504, 0.9313], ["O", 0.0579, 0.652, 0.3098], ["O", 0.6696, 0.1551, 0.5134], ["O", 0.499, 0.4994, 0.1963], ["O", 0.278, 0.2128, 0.8212], ["O", 0.8827, 0.3698, 0.1296], ["O", 0.9982, 0.3772, 0.3505], ["O", 0.7177, 0.5627, 0.005], ["Ti", 0.4799, 0.4212, 0.0283], ["Ti", 0.176, 0.875, 0.985], ["Ti", 0.1766, 0.978, 0.287], ["O", 0.9891, 0.906, 0.2964], ["O", 0.6871, 0.1411, 0.8467], ["O", 0.3738, 0.8516, 0.4621], ["O", 0.4928, 0.6804, 0.5685], ["O", 0.087, 0.0176, 0.9473], ["O", 0.1954, 0.8244, 0.3056], ["Ga", 0.0487, 0.1004, 0.5603], ["Ti", 0.3533, 0.1193, 0.7227], ["Ti", 0.3746, 0.8551, 0.788], ["Ti", 0.4587, 0.6517, 0.152], ["O", 0.72, 0.985, 0.6761], ["O", 0.3016, 0.6455, 0.1591], ["O", 0.8164, 0.1863, 0.3152], ["O", 0.3014, 0.73, 0.6989], ["O", 0.551, 0.9896, 0.4103], ["O", 0.4738, 0.5755, 0.9867], ["O", 0.3143, 0.8218, 0.938], ["O", 0.7296, 0.7767, 0.5755], ["O", 0.3261, 0.0204, 0.3291], ["O", 0.0689, 0.0833, 0.7147], ["Ti", 0.5316, 0.418, 0.7412], ["Ga", 0.2496, 0.2982, 0.9491], ["Ga", 0.1227, 0.272, 0.3686], ["Ti", 0.8411, 0.0815, 0.0087], ["O", 0.7896, 0.7033, 0.3249], ["O", 0.6284, 0.3478, 0.0852], ["O", 0.6944, 0.564, 0.5516], ["O", 0.7159, 0.1125, 0.088], ["O", 0.4006, 0.01, 0.8457], ["O", 0.3331, 0.1475, 0.5618], ["O", 0.533, 0.98, 0.1802], ["Ga", 0.9196, 0.0611, 0.3177], ["Ga", 0.827, 0.8446, 0.2598], ["O", 0.316, 0.5797, 0.4564], ["O", 0.3112, 0.9578, 0.6644], ["Ga", 0.5845, 0.1874, 0.1268], ["Ti", 0.0124, 0.9749, 0.8068], ["Ti", 0.6648, 0.1027, 0.373], ["Ti", 0.6705, 0.4148, 0.5072], ["O", 0.7713, 0.9722, 0.3466], ["O", 0.0638, 0.25, 0.5184], ["O", 0.8252, 0.3496, 0.5126], ["O", 0.4852, 0.7612, 0.2631]]}, "structure_after_r2scan": {"lattice_angstrom": [[11.436, -0.025, 0.473], [-0.025, 11.519, 0.296], [0.473, 0.296, 11.428]], "sites_fractional": [["Ti", 0.0996, 0.4719, 0.7312], ["Ga", 0.7157, 0.9262, 0.8292], ["Ga", 0.0892, 0.1112, 0.094], ["Ga", 0.8513, 0.3281, 0.2874], ["Ti", 0.7538, 0.3806, 0.0077], ["O", 0.1921, 0.0362, 0.4657], ["O", 0.9347, 0.775, 0.4829], ["O", 0.9229, 0.1774, 0.9163], ["Ti", 0.1381, 0.6395, 0.1584], ["O", 0.1595, 0.7513, 0.5281], ["O", 0.2066, 0.0033, 0.1203], ["O", 0.5056, 0.3899, 0.4325], ["Ti", 0.4614, 0.9075, 0.3204], ["O", 0.1394, 0.4252, 0.8844], ["O", 0.9441, 0.0233, 0.4969], ["O", 0.4949, 0.1791, 0.7539], ["O", 0.5963, 0.7251, 0.0746], ["O", 0.5794, 0.1973, 0.2901], ["O", 0.9085, 0.4176, 0.9145], ["Ga", 0.1164, 0.7623, 0.6926], ["O", 0.7126, 0.4079, 0.3185], ["Ti", 0.9507, 0.3894, 0.5176], ["Ga", 0.5654, 0.3662, 0.2748], ["Ti", 0.3521, 0.0374, 0.5021], ["O", 0.7941, 0.8965, 0.1178], ["O", 0.4835, 0.384, 0.8827], ["Ti", 0.3394, 0.7179, 0.5355], ["O", 0.1131, 0.2636, 0.0497], ["O", 0.0625, 0.6189, 0.7417], ["Ga", 0.6374, 0.8761, 0.0963], ["O", 0.4126, 0.4462, 0.6448], ["Ti", 0.6711, 0.1863, 0.6838], ["Ti", 0.8674, 0.8913, 0.5826], ["O", 0.8609, 0.9566, 0.8883], ["O", 0.9806, 0.8657, 0.6899], ["O", 0.9705, 0.3844, 0.6895], ["O", 0.3254, 0.3672, 0.0621], ["Ti", 0.6209, 0.6475, 0.9314], ["O", 0.6966, 0.7614, 0.8377], ["Ti", 0.0797, 0.7764, 0.3927], ["O", 0.7281, 0.3122, 0.8738], ["Ti", 0.5096, 0.0727, 0.9], ["O", 0.1008, 0.7729, 0.0764], ["Ti", 0.6004, 0.7309, 0.6741], ["Ti", 0.0144, 0.3965, 0.0243], ["O", 0.2614, 0.3594, 0.3805], ["O", 0.0963, 0.1416, 0.2841], ["O", 0.475, 0.1469, 0.0292], ["O", 0.8278, 0.2004, 0.69], ["Ti", 0.3324, 0.4344, 0.4943], ["Ti", 0.8789, 0.2822, 0.8079], ["O", 0.9283, 0.5442, 0.4987], ["O", 0.9376, 0.0803, 0.1519], ["O", 0.579, 0.5922, 0.7722], ["O", 0.1424, 0.8651, 0.8275], ["O", 0.6325, 0.3503, 0.6526], ["Ti", 0.8156, 0.6544, 0.4692], ["O", 0.0656, 0.5178, 0.097], ["O", 0.5048, 0.8419, 0.7508], ["O", 0.1966, 0.4479, 0.6048], ["O", 0.5912, 0.9383, 0.9565], ["O", 0.0758, 0.6509, 0.3072], ["O", 0.6553, 0.1486, 0.533], ["O", 0.4863, 0.4938, 0.2037], ["O", 0.2621, 0.2314, 0.8186], ["O", 0.8706, 0.3509, 0.1222], ["O", 0.9935, 0.3755, 0.3368], ["O", 0.7075, 0.5284, 0.9833], ["Ti", 0.4692, 0.4221, 0.0355], ["Ti", 0.183, 0.8862, 0.9961], ["Ti", 0.206, 0.0042, 0.2899], ["O", 0.99, 0.9039, 0.2953], ["O", 0.6629, 0.0863, 0.8178], ["O", 0.3665, 0.8578, 0.4609], ["O", 0.4958, 0.7035, 0.5746], ["O", 0.0702, 0.0125, 0.9623], ["O", 0.2079, 0.8519, 0.3082], ["Ga", 0.0658, 0.1013, 0.5556], ["Ti", 0.3477, 0.1397, 0.7261], ["Ti", 0.352, 0.8634, 0.7858], ["Ti", 0.4533, 0.6434, 0.1599], ["O", 0.7503, 0.9518, 0.6688], ["O", 0.2947, 0.6395, 0.1584], ["O", 0.817, 0.1758, 0.3326], ["O", 0.2885, 0.7452, 0.6968], ["O", 0.5242, 0.9995, 0.4363], ["O", 0.4681, 0.5842, 0.9962], ["O", 0.3191, 0.8193, 0.9453], ["O", 0.7438, 0.7554, 0.5843], ["O", 0.3585, 0.0357, 0.3038], ["O", 0.0729, 0.0862, 0.7125], ["Ti", 0.5246, 0.4427, 0.7362], ["Ga", 0.2437, 0.3179, 0.9439], ["Ga", 0.1267, 0.2844, 0.3561], ["Ti", 0.8538, 0.0548, 0.025], ["O", 0.7989, 0.7054, 0.3207], ["O", 0.6019, 0.3342, 0.1011], ["O", 0.6801, 0.556, 0.5144], ["O", 0.725, 0.1283, 0.062], ["O", 0.3649, 0.02, 0.8572], ["O", 0.357, 0.1791, 0.5601], ["O", 0.5692, 0.9791, 0.2008], ["Ga", 0.9288, 0.0579, 0.3294], ["Ga", 0.8383, 0.8522, 0.2658], ["O", 0.3369, 0.5867, 0.4501], ["O", 0.3269, 0.9832, 0.6564], ["Ga", 0.5802, 0.1446, 0.1402], ["Ti", 0.0185, 0.9755, 0.8157], ["Ti", 0.6647, 0.0901, 0.3915], ["Ti", 0.6578, 0.4109, 0.4879], ["O", 0.7667, 0.9626, 0.3681], ["O", 0.0613, 0.2533, 0.5095], ["O", 0.8097, 0.3421, 0.4998], ["O", 0.4726, 0.7634, 0.2626]]}, "run_times": ["r²SCAN and HSE06 on the channel's crystal in our DFT code (8 atoms): 26 s on 16 vCPUs (Intel Xeon).", "melt and quench of the insulator on the channel with PET-MAD, 10 runs (218 atoms): 1,131 to 3,279 s each on 16 vCPUs (AMD EPYC).", "r²SCAN relaxation of the stack in our DFT code, 10 runs (218 atoms): 140 to 341 s each on 16 vCPUs (AMD EPYC, Intel Xeon).", "melt, quench and vibrations of the glass with PET-MAD, on its energy's gradient, 6 runs (114 atoms): 4,845 to 5,196 s each on 4 vCPUs (AMD EPYC).", "r²SCAN relaxation of the glass in our DFT code, 6 runs (114 atoms): 196 to 610 s each on 16 vCPUs (AMD EPYC).", "levels of the glass in our DFT code, once with HSE06 and twice with dielectric-dependent PBE0, 6 runs (114 atoms): 370 to 831 s each on 16 vCPUs (AMD EPYC, Intel Xeon)."]}